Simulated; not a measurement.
{"formula": "Sr2GaTiO6", "space_group": "Fm-3m", "property": "relaxed structure and formation energy", "method": {"name": "r²SCAN", "program": "dft", "known_error": "On oxides and halides in our tests, it missed measured formation enthalpies by 0.07 eV per atom and volumes by 1% on average. Its competing phases and elements may have used any of our builds. Put on one zero, their energies agreed within 0.13 meV per atom in nine of ten, but about one magnetic run in fifty ended in another state."}, "notes": ["A learned potential took the relaxation's first steps, and DFT finished it. No distortion of lower symmetry was looked for, except any that an order of spins or orbitals brings, so the crystal may be unstable against one.", "The hull is built from a list of measured and predicted phases of these elements, in the same method. Most of those were relaxed by a learned potential and then loosely by DFT, which in a few left the potential's cell as it was.", "In our tests the cohesive energies of 22 transition metals missed by 0.4 eV per atom on average, and a compound carries its elements' errors in proportion.", "The states at the Fermi level are averaged over about 0.1 eV.", "Our list of phases has no other structure of this formula, so none was compared.", "r²SCAN can give a metal moments that are too large, or that the real one lacks, and can choose the wrong order."], "caution": "Some of these results are doubtful; see the notes after them.", "values": {"formation_energy_eV_per_atom": -2.835, "energy_above_hull_meV_per_atom": 69, "cohesive_energy_eV_per_atom": 5.65, "band_gap_eV": 0.0, "states_at_fermi_level_per_eV_per_atom": 0.41, "unenhanced_sommerfeld_coefficient_mJ_per_K2_per_mol_of_atoms": 0.96, "density_g_per_cm3": 5.42, "volume_Å3_per_atom": 11.92, "magnetic_order": "ferromagnetic", "kind_of_order_is_decided_in_this_method": false, "net_moment_μB_per_formula_unit": 1.0, "dimensions_of_bonding": 3, "is_polar": false, "nearest_neighbours_Å": {"Ti–O": 1.94, "Ga–O": 1.96, "Sr–O": 2.76}, "neighbours": {"Sr": "12 O at 2.76 Å [SrO₁₂ cuboctahedron]", "Ga": "6 O at 1.96 Å [GaO₆ octahedron]", "Ti": "6 O at 1.94 Å [TiO₆ octahedron]", "O": "1 Ti at 1.94 Å, 1 Ga at 1.96 Å (Ti–O–Ga 180°) and 4 Sr at 2.76 Å"}, "shortest_distances_of_other_pairs_Å": {"Sr–Ga": 3.38, "Sr–Ti": 3.38, "Sr–Sr": 3.91, "Ga–Ti": 3.91}, "lowest_mixture_of_other_formulas": [{"formula": "SrTiO3", "space_group": "I4/mcm", "share_of_atoms": 0.5, "formation_energy_eV_per_atom": -3.454, "structure_is_from": "the Materials Project"}, {"formula": "Sr3Ga4O9", "space_group": "P-1", "share_of_atoms": 0.4, "formation_energy_eV_per_atom": -2.548, "structure_is_from": "the Materials Project"}, {"formula": "SrO2", "space_group": "C2/c", "share_of_atoms": 0.075, "formation_energy_eV_per_atom": -2.097, "structure_is_from": "OQMD"}, {"formula": "O2", "space_group": "C2/m", "share_of_atoms": 0.025, "formation_energy_eV_per_atom": -0.028, "structure_is_from": "the Materials Project"}], "energy_above_that_mixture_meV_per_atom": 69}, "structure": {"cell": {"a": 7.812}, "sites": [["Sr", "8c", 0.25, 0.25, 0.25], ["Ga", "4a", 0, 0, 0], ["Ti", "4b", 0.5, 0.5, 0.5], ["O", "24e", 0.2511, 0, 0]], "relaxed_in": "r²SCAN", "before_relaxation": {"source": "a calculated one from the Alexandria database", "space_group": "Fm-3m", "cell": {"a": 7.898}, "sites": [["Sr", "8c", 0.25, 0.25, 0.25], ["Ga", "4a", 0, 0, 0], ["Ti", "4b", 0.5, 0.5, 0.5], ["O", "24e", 0.2516, 0, 0]]}}, "notes_on_the_results": {"notes": ["Through its 12 O, Sr shares faces with 6 Sr, 4 Ga and 4 Ti, and corners with 12 Sr. Through its 6 O, Ga shares faces with 8 Sr, and corners with 6 Ti. Through its 6 O, Ti shares faces with 8 Sr, and corners with 6 Ga.", "The formation energy is relative to fcc Sr (ferromagnetic in r²SCAN, unlike the real metal; the moments lower that metal by about 8 meV per Sr atom), α-Ga, ω-Ti (lower in r²SCAN than its usual form) and O₂ molecules.", "The SrO₂ in the mixture lies 9 meV per atom below a measured form, which is in space group I4/mmm (COD 1010114).", "The magnetic order is undecided, since the lowest states are too close to rank with confidence.", "The crystal's carriers and moments are those of holes in its anions' p bands. A functional without exact exchange spreads such holes too far, and so can a hybrid on the same symmetric structure. A real crystal would probably trap them, on single anions or in bonds between two, and not be a magnetic metal."]}, "run_times": {"relaxation_and_ground_state": ["The learned potential PET-MAD, first guess at the structure, which DFT may not use (10 atoms): 11 s on 4 vCPUs (AMD EPYC).", "r²SCAN single point, 13 runs: from 6 s (10 atoms, 6×6×6 k-mesh, light settings) to 74 s (20 atoms, 108 k-points, spin-polarised, light settings) on 4 vCPUs (Intel Xeon), summing to 5.5 min.", "r²SCAN relaxation (10 atoms, 7×7×7 k-mesh, spin-polarised, 5 steps): 7 s on 16 vCPUs (AMD EPYC).", "r²SCAN single point with band energies (10 atoms, 9×9×9 k-mesh, bands at 72 k-points, spin-polarised): 5 s on 16 vCPUs (AMD EPYC).", "r²SCAN single point with band energies (10 atoms, 9×9×9 k-mesh, bands at 2 k-points, spin-polarised): 27 s on 4 vCPUs (Intel Xeon).", "Together these used 28 vCPU-minutes."]}}